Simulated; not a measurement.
{"formula": "LaYGe2", "space_group": "Pmc2_1", "property": "electric field gradients and quadrupole couplings", "method": {"name": "r²SCAN", "program": "dft", "known_error": "In our tests on 74 crystals, none a known magnet or with a U, 83 quadrupole couplings lay typically 10% from the measured ones, but small ones can be far off, and in four salts with nearly degenerate d orbitals Fe's Mössbauer splittings were mostly 1.6 to 3 times too large."}, "notes": ["The gradients are for atoms at rest. Vzz is the tensor's principal value of largest size. A coupling is the size of eQVzz/h, for the isotope's tabulated quadrupole moment Q (Stone, IAEA, INDC(NDS)-0833, 2021). A site's number counts its element's sites in the structure's order.", "The gradients are those of the magnetic state, whose order, uneven filling of the orbitals or slight distortion can give a site a gradient or an asymmetry that the structure's symmetry forbids. Where it makes a site's atoms differ, the largest is given. An NQR line leaves out the hyperfine field of that order, which would split it."], "caution": "Some of these results are doubtful; see the notes after them.", "values": {"sites": {"La": {"Vzz_1e21_V_per_m2": -4.95, "asymmetry": 0.9, "Vzz_axis": "along a", "isotope": "139La", "quadrupole_coupling_size_MHz": 24.6, "highest_NQR_line_MHz": 4.82}, "Y": {"Vzz_1e21_V_per_m2": 1.7, "asymmetry": 0.3}, "Ge1": {"Vzz_1e21_V_per_m2": -9.76, "asymmetry": 0.33, "isotope": "73Ge", "quadrupole_coupling_size_MHz": 46.2, "highest_NQR_line_MHz": 7.64}, "Ge2": {"Vzz_1e21_V_per_m2": -11.6, "asymmetry": 0.2, "isotope": "73Ge", "quadrupole_coupling_size_MHz": 54.8, "highest_NQR_line_MHz": 9.09}}}, "structure": {"cell": {"a": 4.051, "b": 5.976, "c": 8.255}, "sites": [["La", "2a", 0, 0.132, 0], ["Y", "2b", 0.5, 0.37, 0.3612], ["Ge", "2a", 0, 0.3934, 0.6402], ["Ge", "2b", 0.5, 0.1223, 0.7173]], "relaxed_in": "r²SCAN", "starting_structure": "a calculated one from the Alexandria database"}, "ground_state": {"method": "r²SCAN", "program": "dft", "energy_above_hull_meV_per_atom": 51, "magnetic_order": "ferromagnetic", "kind_of_order_is_decided_in_this_method": false}, "notes_on_the_results": {"notes": ["At Y, Ge1 and Ge2, a coarser mesh of k-points may change the gradient by up to a quarter, or by 0.04 × 10²¹ V/m² where it is small.", "Where the asymmetry is near 1, Vzz's sign and axis say little.", "The remaining notes are on the crystal's structure and ground state.", "The magnetic order is undecided, since the lowest states are too close to rank with confidence. DFT often gives a metal weak moments that the real one lacks, so this one's may not be real."]}, "run_times": {"this_property": ["r²SCAN single point with electric field gradients, 2 runs (8 atoms, spin-polarised): 97 s (936 k-points) and 2.1 min (1,960 k-points) on 16 vCPUs."]}}